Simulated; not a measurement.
{"formula": "Nb8Fe2PdSb4", "space_group": "I-42m", "property": "relaxed structure and formation energy", "method": {"name": "r²SCAN", "program": "dft", "known_error": "On magnetic metals in our tests, it missed measured formation enthalpies by 0.08 eV per atom and volumes by 2% on average. Its competing phases and elements may have used any of our builds. Put on one zero, their energies agreed within 0.13 meV per atom in nine of ten, but about one magnetic run in fifty ended in another state."}, "notes": ["A learned potential took the relaxation's first steps, and DFT finished it. No distortion of lower symmetry was looked for, except any that an order of spins or orbitals brings, so the crystal may be unstable against one.", "The values with spin–orbit coupling rest on a further run, with no atom moved and the spins started along c. All the others leave it out.", "The hull is built from a list of measured and predicted phases of these elements, in the same method. Most of those were relaxed by a learned potential and then loosely by DFT, which in a few left the potential's cell as it was.", "In our tests the cohesive energies of 22 transition metals missed by 0.4 eV per atom on average, and a compound carries its elements' errors in proportion.", "The states at the Fermi level are averaged over about 0.1 eV.", "Our list of phases has no other structure of this formula, so none was compared.", "The relaxed crystal is itself among the listed phases, one from the Materials Project.", "r²SCAN puts the magnetic metals Cr, Fe and Co too low in energy beside many of their compounds, so one that has been made can seem unstable, most of all where that element is among its competing phases. In our tests, the formation energies of CoSb, Co₂P, Zr₂Co, HfCo₂, FeGe, FeSi and Cr₃Si lay about 0.1 to 0.2 eV per atom above measured ones, but those of Pt's alloys with Cr or Fe (CrPt₃, FePt, FePt₃ and Fe₃Pt) lay about as far below.", "r²SCAN can give a metal moments that are too large, or that the real one lacks, and can choose the wrong order."], "caution": "Some of these results are doubtful; see the notes after them.", "values": {"formation_energy_eV_per_atom": -0.273, "energy_above_hull_meV_per_atom": 56, "cohesive_energy_eV_per_atom": 5.28, "band_gap_eV": 0.0, "states_at_fermi_level_per_eV_per_atom": 0.39, "unenhanced_sommerfeld_coefficient_mJ_per_K2_per_mol_of_atoms": 0.93, "density_g_per_cm3": 8.71, "volume_Å3_per_atom": 18.41, "magnetic_order": "antiferromagnetic", "kind_of_order_is_decided_in_this_method": true, "net_moment_μB_per_formula_unit": 0.0, "formation_energy_with_spin_orbit_eV_per_atom": -0.272, "band_gap_with_spin_orbit_eV": 0.0, "states_at_fermi_level_with_spin_orbit_per_eV_per_atom": 0.39, "dimensions_of_bonding": 3, "is_polar": false, "nearest_neighbours_Å": {"Fe–Fe": 2.48, "Nb–Fe": 2.63, "Pd–Sb": 2.63}, "neighbours": {"Nb": "2 Fe at 2.63 and 2.66 Å, 4 Sb at 2.88 to 3.07 Å and 7 Nb at 2.97 to 3.30 Å", "Fe": "2 Fe at 2.48 Å and 8 Nb (4 at 2.63 and 4 at 2.66 Å)", "Pd": "4 Sb at 2.63 Å [tetrahedron, angles 106 to 118°]", "Sb": "1 Pd at 2.63 Å and 8 Nb at 2.88 to 3.07 Å"}, "shortest_distances_of_other_pairs_Å": {"Nb–Pd": 3.44, "Sb–Sb": 3.86}, "lowest_mixture_of_other_formulas": [{"formula": "Nb3Sb", "space_group": "Pm-3n", "share_of_atoms": 0.5, "formation_energy_eV_per_atom": -0.364, "structure_is_from": "the Materials Project"}, {"formula": "NbFeSb", "space_group": "F-43m", "share_of_atoms": 0.4, "formation_energy_eV_per_atom": -0.256, "structure_is_from": "the Materials Project"}, {"formula": "NbPd2", "space_group": "Immm", "share_of_atoms": 0.075, "formation_energy_eV_per_atom": -0.436, "structure_is_from": "the Materials Project"}, {"formula": "Pd2Sb", "space_group": "Cmc2_1", "share_of_atoms": 0.025, "formation_energy_eV_per_atom": -0.446, "structure_is_from": "the Materials Project"}], "energy_above_that_mixture_meV_per_atom": 56}, "structure": {"cell": {"a": 10.552, "c": 4.961}, "sites": [["Nb", "16j", 0.0819, 0.2944, 0.2432], ["Fe", "4c", 0, 0.5, 0], ["Pd", "2a", 0, 0, 0], ["Sb", "8i", 0.1508, 0.1508, 0.7255]], "relaxed_in": "r²SCAN", "before_relaxation": {"source": "a calculated one from the Alexandria database", "space_group": "I-42m", "cell": {"a": 10.566, "c": 4.971}, "sites": [["Nb", "16j", 0.0802, 0.2979, 0.2408], ["Fe", "4c", 0, 0.5, 0], ["Pd", "2a", 0, 0, 0], ["Sb", "8i", 0.1504, 0.1504, 0.7193]]}}, "notes_on_the_results": {"notes": ["The formation energy is relative to bcc Nb, ferromagnetic bcc Fe, fcc Pd (ferromagnetic in r²SCAN, unlike the real metal; the moments lower that metal by about 10 meV per Pd atom) and rhombohedral Sb.", "Against the structure on which the magnetic orders were first compared, the lowest one's relaxation strains the crystal by up to 1.4%."]}, "run_times": {"relaxation_and_ground_state": ["The learned potential PET-OMat, first guess at the structure, which DFT may not use (15 atoms): 8 s on 4 vCPUs (AMD EPYC).", "r²SCAN single point, 3 runs (15 atoms): from 27 s (160 k-points, light settings) to 47 s (160 k-points, spin-polarised, light settings) on 4 vCPUs (Intel Xeon), summing to 2.0 min.", "r²SCAN single point, 16 runs (spin-polarised): from 14 s (15 atoms, 160 k-points, light settings) to 2.4 min (30 atoms, 96 k-points, light settings) on 16 vCPUs, summing to 14 min.", "r²SCAN relaxation, 3 runs (15 atoms, 160 k-points): from 26 s (spin-polarised, 6 steps) to 67 s (spin-polarised, 5 steps) on 16 vCPUs, summing to 2.0 min.", "r²SCAN single point with band energies (15 atoms, 320 k-points, bands at 204 k-points, spin-polarised): 2.8 min on 16 vCPUs (Intel Xeon).", "r²SCAN single point with density of states (15 atoms, 81 k-points, 648-point k-mesh for the density of states, spin-polarised): 68 s on 16 vCPUs (Intel Xeon).", "r²SCAN+SOC single point with density of states (15 atoms, 81 k-points, 648-point k-mesh for the density of states): 77 s on 16 vCPUs (AMD EPYC).", "Together these used 5.8 vCPU-hours."]}}